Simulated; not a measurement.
{"formula": "GeSe", "space_group": "Pnma", "property": "a dopant's or impurity's charge states, levels and formation energy", "of": {"defect": "Ir on Ge's site"}, "series": ["Guests on Ge's site in GeSe (Pnma)", "Ir on Ge's site in different crystals"], "results": {"r²SCAN+rVV10": {"method": {"name": "r²SCAN+rVV10 supercell at one k-point, searched from several starting structures in PBEsol, corrected for its size, and set against HSE06's band edges", "program": "VASP 6.6.1 for the supercells and the alignment of the band edges, and our DFT code for the host's permittivities, gap in HSE06 and competing phases, with our own scripts for the search, the relaxations and the size correction", "known_error": "As it's run here, against 33 measured levels of 4d and 5d metals on a site (21 in Si or Ge), this method was 0.18 eV off on average, or 14% of the gap (35% at worst), and mostly too high, where guessing mid-gap is 26% off. Any that it didn't find in the gap (5) count as at its edge. That passed our mark. The tests of the method as it's run here weren't blind: the calculation, and our rules for which values count, were refined after results on those cases had been seen, though nothing was fitted to them. Formation energies were checked only for 8 interstitial 3d metals in Si, and were 0.43 eV (16%) from measured ones on average, and mostly too low.", "formation_energies": "They are VASP's, and aren't shifted to our DFT code's, since no repeat in that code gave one. Only one of the host's elements is set by our DFT code's formation energy of the host. VASP's PAW files here are lighter, and on 247 binary compounds such files' formation energies differed from our DFT code's by 2% on average, but by up to 0.6 eV an ion in oxides."}, "values": {"stable_charges": null, "transition_levels": null, "formation_energy_with_fermi_level_at_valence_band_top_eV": null, "formation_energy_with_fermi_level_in_mid_gap_eV": null}}, "HSE06": {"method": {"name": "HSE06 supercell at one k-point, with the atoms relaxed from where r²SCAN+rVV10 left them after a search in PBEsol, and corrected for its size", "program": "Our DFT code, after the semilocal runs in VASP 6.6.1, with our own scripts for the search, the relaxations and the size correction", "known_error": "As it's run here, against 33 measured levels of 4d and 5d metals on a site (21 in Si or Ge), this method was 0.12 eV off on average, or 10% of the gap (32% at worst), and mostly too high, where guessing mid-gap is 26% off. Any that it didn't find in the gap (6) count as at its edge. That passed our mark. The tests of the method as it's run here weren't blind: the calculation, and our rules for which values count, were refined after results on those cases had been seen, though nothing was fitted to them."}, "values": {"stable_charges": null, "transition_levels": null}}, "DD-RSH-CAM": {"method": {"name": "DD-RSH-CAM supercell at one k-point, with the atoms relaxed from where r²SCAN+rVV10 left them after a search in PBEsol, and also from where the other hybrid did, and corrected for its size", "program": "Our DFT code, after the semilocal runs in VASP 6.6.1, with our own scripts for the search, the relaxations and the size correction", "known_error": "As it's run here, against 31 measured levels of 4d and 5d metals on a site (21 in Si or Ge), this method was 0.17 eV off on average, or 13% of the gap (32% at worst), and mostly too high, where guessing mid-gap is 25% off. Any that it didn't find in the gap (6) count as at its edge. That passed our mark. It gave no value for 2 more. The tests of the method as it's run here weren't blind: the calculation, and our rules for which values count, were refined after results on those cases had been seen, though nothing was fitted to them."}, "values": {"stable_charges": null, "transition_levels": null}}}, "explaining_quantities": {"about": "These are for the first supercell, and the charges that came out stable, except those whose energy is only an estimate. Each functional relaxes from the last one's structure, and stops once it's predicted to gain under 8 meV more (16 in r²SCAN, after its first step), so distances may be a few hundredths of an Å off its own minimum, or still the last one's. One k-point can split bonds that should be equal, by as much as 6% for a soft centre in a narrow gap, and so a splitting of that size doesn't show a real distortion. A guest's move off its site may be false too. Orbitals are Kohn–Sham ones at the supercell's one k-point, which misses the band edges, and count from that functional's own valence-band top with no correction for the cell's charge, so they aren't transition levels. The nearest atoms needn't all be bonded.", "host_band_edges_on_r²SCAN+rVV10's_structure_with_the_mean_potentials_aligned": {"r²SCAN+rVV10": {"valence_band_top_eV": 0.0, "conduction_band_bottom_eV": 1.02}, "HSE06": {"valence_band_top_eV": -0.15, "conduction_band_bottom_eV": 1.21}}, "r²SCAN+rVV10": {"moments_and_shares": "within VASP's atomic spheres", "nearest_atoms_of_the_replaced_atom_Å": {"Se": [2.54, 2.55, 2.56]}, "by_charge": {"+1": {"is_settled": false, "nearest_atoms_Å": {"Se": [2.52, 2.53, 2.57], "Ge": [2.59, 2.6]}, "guest_off_its_site_Å": 1.01, "largest_move_of_a_host_atom_Å": 1.0, "the_cell's_moment_μB": 0, "highest_filled_orbital": {"eV": -0.2, "percent_on_the_guest": 2}, "lowest_empty_orbital": {"eV": 0.64, "percent_on_the_guest": 37}}, "0": {"is_settled": false, "nearest_atoms_Å": {"Ge": [2.58], "Se": [2.52, 2.54, 2.6]}, "guest_off_its_site_Å": 1.0, "largest_move_of_a_host_atom_Å": 1.01, "the_cell's_moment_μB": 1, "moment_on_the_guest_μB": 0.27, "highest_filled_orbital": {"eV": 0.1, "percent_on_the_guest": 25}, "lowest_empty_orbital": {"eV": 0.53, "percent_on_the_guest": 33}}, "-1": {"is_settled": false, "nearest_atoms_Å": {"Se": [2.56, 2.57, 2.76]}, "guest_off_its_site_Å": 1.05, "largest_move_of_a_host_atom_Å": 1.04, "the_cell's_moment_μB": 0, "highest_filled_orbital": {"eV": 0.17, "percent_on_the_guest": 24}, "lowest_empty_orbital": {"eV": 0.9, "percent_on_the_guest": 32}}}}, "HSE06": {"moments_and_shares": "Hirshfeld's and Voronoi's, in our DFT code", "nearest_atoms_of_the_replaced_atom_Å": {"Se": [2.53, 2.55, 2.56]}, "by_charge": {"+1": {"is_settled": false, "nearest_atoms_Å": {"Se": [2.52, 2.54], "Ge": [2.59, 2.61]}, "guest_off_its_site_Å": 1.04, "largest_move_of_a_host_atom_Å": 1.06, "the_cell's_moment_μB": 0, "highest_filled_orbital": {"eV": -0.21, "percent_on_the_guest": 1}, "lowest_empty_orbital": {"eV": 1.13, "percent_on_the_guest": 26}}, "-1": {"is_settled": false, "nearest_atoms_Å": {"Se": [2.48, 2.53, 2.53, 2.69]}, "guest_off_its_site_Å": 1.08, "largest_move_of_a_host_atom_Å": 1.08, "the_cell's_moment_μB": 0, "highest_filled_orbital": {"eV": 0.17, "percent_on_the_guest": 15}, "lowest_empty_orbital": {"eV": 1.41}}}}, "DD-RSH-CAM": {"moments_and_shares": "Hirshfeld's and Voronoi's, in our DFT code", "nearest_atoms_of_the_replaced_atom_Å": {"Se": [2.54, 2.56, 2.56]}, "by_charge": {"+1": {"is_settled": false, "nearest_atoms_Å": {"Se": [2.54], "Ge": [2.61, 2.63]}, "guest_off_its_site_Å": 1.02, "largest_move_of_a_host_atom_Å": 1.04, "the_cell's_moment_μB": 0, "highest_filled_orbital": {"eV": -0.19, "percent_on_the_guest": 1}, "lowest_empty_orbital": {"eV": 1.12, "percent_on_the_guest": 25}}, "0": {"is_settled": false, "nearest_atoms_Å": {"Se": [2.52, 2.59], "Ge": [2.54, 2.59]}, "guest_off_its_site_Å": 1.01, "largest_move_of_a_host_atom_Å": 1.03, "the_cell's_moment_μB": 1, "moment_on_the_guest_μB": 0.32, "highest_filled_orbital": {"eV": 0.12, "percent_on_the_guest": 15}, "lowest_empty_orbital": {"eV": 0.97, "percent_on_the_guest": 20}}, "-1": {"is_settled": false, "nearest_atoms_Å": {"Se": [2.53, 2.53, 2.7]}, "guest_off_its_site_Å": 1.07, "largest_move_of_a_host_atom_Å": 1.09, "the_cell's_moment_μB": 0, "highest_filled_orbital": {"eV": 0.14, "percent_on_the_guest": 14}, "lowest_empty_orbital": {"eV": 1.37}}}}}, "structure": {"host": {"relaxed_in": "r²SCAN+rVV10", "relaxed_by": "our DFT code", "cell": {"a": 10.967, "b": 3.797, "c": 4.549}, "sites": [["Ge", "4c", 0.1245, 0.25, 0.1161], ["Se", "4c", 0.3517, 0.25, 0.9891]], "starting_structure": "a measured one from the Crystallography Open Database"}, "defect_in_r²SCAN+rVV10": {"supercell_vectors_Å": [[0.0, -3.797, -9.098], [0.0, -11.391, 0.0], [-10.967, 0.0, -4.549]], "the_16_nearest_atoms_from_the_guest_by_charge_Å": {"+1, not settled": [["Se", 0.97, 1.86, 1.38], ["Se", -1.96, -0.02, 1.58], ["Se", 1.0, -1.88, 1.37], ["Se", 2.42, 0.01, -0.86], ["Ge", -1.48, 1.59, -1.4], ["Ge", -1.39, -1.65, -1.46], ["Se", -2.01, -0.01, -3.23], ["Ge", 0.83, 3.78, -0.3], ["Ge", 0.79, -3.81, -0.29], ["Se", 1.19, -1.95, -3.39], ["Se", 1.22, 1.93, -3.39], ["Ge", -1.66, 1.97, 3.23], ["Ge", -1.59, -2.01, 3.27], ["Ge", 0.98, -0.08, 4.08], ["Ge", 3.58, -1.77, 1.71], ["Ge", 3.54, 1.83, 1.73]], "0, not settled": [["Ge", -1.24, 1.64, -1.43], ["Se", -1.99, 0.0, 1.54], ["Se", 0.94, 1.93, 1.32], ["Se", 2.38, 0.02, -0.88], ["Ge", -1.38, -1.58, -1.51], ["Se", 1.05, -1.92, 1.41], ["Ge", 0.74, -3.74, -0.31], ["Se", -1.99, 0.06, -3.29], ["Ge", 0.72, 3.84, -0.37], ["Ge", 0.95, 0.01, 3.97], ["Se", 1.16, -1.89, -3.47], ["Ge", -1.71, 2.02, 3.16], ["Se", 1.16, 1.98, -3.45], ["Ge", -1.76, -2.0, 3.34], ["Ge", 3.51, 1.9, 1.66], ["Se", -3.78, 1.9, -0.9]], "-1, not settled": [["Ge", -0.9, -1.79, -1.41], ["Ge", -1.48, 1.36, -1.47], ["Se", -1.94, -0.16, 1.56], ["Se", 2.42, 0.05, -0.85], ["Se", 1.03, -1.91, 1.36], ["Se", 1.14, 2.0, 1.52], ["Se", -1.94, -0.22, -3.28], ["Ge", 0.83, 3.79, -0.2], ["Ge", 0.75, -3.88, -0.29], ["Ge", -1.7, 1.78, 3.23], ["Se", 1.2, -1.88, -3.45], ["Se", 1.24, 1.97, -3.41], ["Ge", 0.98, -0.03, 4.04], ["Ge", -1.7, -2.17, 3.28], ["Se", -3.89, 1.6, -0.81], ["Ge", 3.59, -1.74, 1.69]]}}}, "notes": {"on all the methods": ["Charges from +3 to −3 were calculated, in a supercell of 48 atoms whose images lie 9.9 Å apart. There, at one mean-value k-point, away from Γ, VASP relaxed 32 defect structures with PBEsol, and then, with r²SCAN+rVV10, the best at each charge that the defect held. A relaxation stops, often at its first step in the second functional, once it is predicted to gain under 4 meV more in the first or 8 meV in the second (16 after its first step), and that gain is counted. One that runs out of steps may have up to 50 meV left. The size correction (after Kumagai and Oba) uses a static permittivity of 17 to 22 by axis.", "Only the nearest neighbours are listed, so longer bonds may be left out.", "Every value leaves out spin–orbit coupling, which in r²SCAN+rVV10 narrows the host's gap by 0.02 eV (2%). It is strong in the 5d shell of Ir, so any level or spin that involves that shell is less sure.", "The host was relaxed with its symmetry kept. On a coarser k-mesh that both codes took, VASP's gap with the supercell's PAW files differs from our DFT code's in HSE06 by −0.004 eV (−0.3%), and in DD-RSH-CAM by +0.037 eV (+2.8%).", "DD-RSH-CAM's share of exact exchange comes from the electronic permittivity in r²SCAN, and wasn't made self-consistent. Fitted to the screening in the random-phase approximation on r²SCAN's bands, its inverse range is 1.23 Å⁻¹.", "The search can miss a lower structure. In the quickest 59 settled defects of a random sample, twelve further random starting structures at each charge that they held lowered the least energy at some Fermi level by over 0.1 eV in 8, in r²SCAN's first supercell, and by up to 1.3 eV (26% of that gap). This record's search had no such random structures.", "These energies are the first supercell's alone, at one k-point. ", "To scale any error here, 0.1 eV is 7.4% of this crystal's gap in HSE06. The tests and other runs of ours that the methods' notes cite mostly used earlier builds of the programs."], "on r²SCAN+rVV10": ["The band edges are HSE06's, by our DFT code, 1.4 eV apart, with the top placed by VASP. Aligned by the mean electrostatic potential, HSE06's valence-band top lies 0.15 eV below r²SCAN+rVV10's, and its conduction-band bottom 0.19 eV above r²SCAN+rVV10's, whose gap is 1.02 eV with the supercell's settings. Unless it is said below, a deep level stays put while those edges move, so its depth changes by that edge's shift.", "The defect's levels aren't settled, since at a charge of −2 and −3 a rearrangement reached the far half of the cell. Started from the same rearrangement, the perfect supercell gains nothing that matters in PBEsol, so the rearrangement is the defect's own, and reaches too far for this cell.", "The study goes on without counting those runs of the defect, so none of the numbers below is settled. As the Fermi level rises through the gap, the defect's charge goes from +1 to 0, then −1. (+1/0) lies 0.48 eV above the valence-band top and 0.87 eV below the conduction-band bottom. (0/−1) lies 0.59 eV above the valence-band top and 0.76 eV below the conduction-band bottom. A missing state could only deepen the donor level.", "Formation energy, not settled: 2.27 eV with the Fermi level in mid-gap (1.88 eV at the valence-band top and 1.60 eV at the conduction-band bottom), under the conditions of growth that favour the defect most, with chemical potentials, counted from the elements at 0 K, of −1.40 eV for Ir and 0.00 eV for Ge, in equilibrium with elemental Ge, solid GeSe₂ from the Materials Project and solid Ge₃Ir₂Se₃ from the Materials Project. These energies put the crystal 12 meV per atom above its competing phases of other formulas, which is within the functional's error, so it is taken as level with them, which narrows the chemical potentials' range or fixes them.", "At a charge of 0 the defect can capture an electron from the conduction-band bottom, which frees 0.76 eV. Its luminescence isn't settled, since too much of its relaxation depends on how the final state lies in the supercell. The atoms then move, by 10.8 amu^½ Å in mass-weighted distance. Any error in HSE06's gap passes into these energies. The two charges' structures weren't found in matching places and orientations, and copies that are alike in the crystal can differ in energy in this supercell at its one k-point. So the final state was relaxed again from its copy nearest the initial structure, and ended 0.12 eV lower.", "At a charge of +3, −1, −2 and −3 at least one starting structure didn't settle, or moved atoms too far out for this cell, and is left out. Where Ir has a partly filled d or f shell, its levels are less sure, since r²SCAN misplaces such a shell. The spin isn't settled, since with two unpaired electrons the charge of −1 lies only about 0.13 eV higher than with none. No sure result came of the search for a distortion that traps a hole at a charge of −1, so a lower state at a charge of 0 may have been missed.", "These further numbers aren't settled. States at a charge of −2 and −3 aren't counted, since a rearrangement reached the far half of the cell. If they are counted, then by r²SCAN+rVV10's own states, at +1, 0, −1, −2 and −3, (−1/−2) lies 0.57 eV below the conduction-band bottom, and (−2/−3) lies 0.41 eV below the conduction-band bottom.", "The chemical potentials rest on energies at 0 K in r²SCAN+rVV10, by our DFT code, of the elements, the host and any competing phases, each relaxed within its symmetry and searched for lower magnetic states in small cells. Those phases were picked from lists of known and predicted crystals by earlier calculations and learned potentials' estimates, so one may have been missed. Unmeasured cells that seem to be only the host with a little of the guest weren't counted."], "on HSE06": ["The defect's levels aren't settled, since at a charge of −2 and −3 a rearrangement reached the far half of the cell. Started from the same rearrangement, the perfect supercell gains nothing that matters in PBEsol, so the rearrangement is the defect's own, and reaches too far for this cell. The study goes on without counting those runs of the defect, so none of the numbers below is settled.", "Our DFT code then relaxed the perfect cell and eight of the defect's structures in HSE06, on the same lattice but without dispersion forces. The perfect cell's atoms moved by up to 0.01 Å, which gained 0.01 eV, and the defect's structures were given the same moves beforehand. The valence-band top and the gap of 1.37 eV are HSE06's by our DFT code for the crystal's own cell, whose atoms were relaxed likewise, but on a k-mesh and with its symmetry kept. That widened the gap by 0.01 eV.", "At each structure's end our DFT code searched for a lower electronic state, with the net spin free. The atoms were held in that search, so it can miss a state that is lower only once they have moved. At a charge of −1 the state that counts is that search's, with no net spin, and lies 0.28 eV below the state with two unpaired electrons from which the search began, which is part of its gain on relaxing.", "As the Fermi level rises through the gap, the defect's charge goes from +1 to −1. (+1/−1) lies 0.58 eV above the valence-band top and 0.79 eV below the conduction-band bottom. It takes more than one electron at once, but there the charge 0 lies 0.01 eV higher, so near that a negative U isn't shown.", "Counting from the valence-band top, the study from r²SCAN+rVV10's energies, in HSE06's gap of 1.36 eV on r²SCAN's structure, has (+1/0) at 0.48 eV; (0/−1) at 0.59 eV.", "The defect's own relaxation in HSE06 gained 0.04 eV at +1, 0.05 eV at 0, 0.31 eV at −1, 0.03 eV at −2 and 0.03 eV at −3.", "At a charge of +1 the defect can capture an electron from the conduction-band bottom, which frees 0.78 eV. Its luminescence isn't settled, since its levels aren't, so these numbers are only for information. The atoms then move, by 7.0 amu^½ Å in mass-weighted distance, and give 0.30 eV to phonons, so the emission peaks at 0.48 eV. Of that relaxation, 0.04 eV is the correction for the cell's size, mostly for the ions' polarisation beyond it. The motion and its forces are only those within the cell. By the forces that set off that motion, the phonons' mean energy is 16 meV, and so the Huang–Rhys factor is 18. That makes the band 0.16 eV wide at half its height in the cold, and 0.30 eV at 300 K. The two states' parabolas cross 0.20 eV up, which is the classical barrier to capture without light. Any error in HSE06's gap passes into these energies. This capture is at the level (+1/0), 0.59 eV above the valence-band top and 0.78 eV below the conduction-band bottom. That isn't among the levels above, since the state at a charge of 0 misses being stable by 0.01 eV where it comes nearest. In that state, with one unpaired electron and 47% of the atoms' spin on one Ir and one Ge, it has 4 Se at 2.50 to 2.60 Å and 2 Ge at 2.53 to 2.57 Å, where Ge had 3 Se at 2.55 Å, and lies 1.0 Å off the site, and one Se atom has moved 1.0 Å towards the defect's site.", "At a charge of +3, −1, −2 and −3 at least one starting structure didn't settle, or moved atoms too far out for this cell, and is left out. Where Ir has a partly filled d or f shell, its levels are less sure, since its starting structures and spins come from semilocal functionals, and a hybrid too can misplace such a shell. No sure result came of the search for a distortion that traps a hole at a charge of −1, so a lower state at a charge of 0 may have been missed.", "These further numbers aren't settled. States at a charge of −2 and −3 aren't counted, since a rearrangement reached the far half of the cell before the hybrid's own relaxation. If they are counted, then by HSE06's own states, at +1, 0, −1, −2 and −3, (−1/−2) lies 0.38 eV below the conduction-band bottom, and (−2/−3) lies 0.34 eV below the conduction-band bottom."], "on DD-RSH-CAM": ["The defect's levels aren't settled, since at a charge of −2 and −3 a rearrangement reached the far half of the cell. Started from the same rearrangement, the perfect supercell gains nothing that matters in PBEsol, so the rearrangement is the defect's own, and reaches too far for this cell. The study goes on without counting those runs of the defect, so none of the numbers below is settled.", "Our DFT code then relaxed the perfect cell and nine of the defect's structures in DD-RSH-CAM, on the same lattice but without dispersion forces. The perfect cell's atoms moved by up to 0.01 Å, which gained 0.01 eV, and the defect's structures were given the same moves beforehand. The valence-band top and the gap of 1.31 eV are DD-RSH-CAM's by our DFT code for the crystal's own cell, whose atoms were relaxed likewise, but on a k-mesh and with its symmetry kept. That hardly changed the gap. DD-RSH-CAM's share of exact exchange falls from 100% at short range to 8% at long range, which is the inverse of the crystal's electronic permittivity, and is half way between at 0.4 Å.", "At each structure's end our DFT code searched for a lower electronic state, with the net spin free. The atoms were held in that search, so it can miss a state that is lower only once they have moved. For the states that count it found none more than 0.03 eV lower.", "At a charge of −1 the defect was also relaxed from the structure and spin that it has in HSE06, which gave the state that counts, whose gain on relaxing is from there.", "As the Fermi level rises through the gap, the defect's charge goes from +1 to 0, then −1. (+1/0) lies 0.56 eV above the valence-band top and 0.74 eV below the conduction-band bottom. (0/−1) lies 0.57 eV above the valence-band top and 0.73 eV below the conduction-band bottom.", "Counting from the valence-band top, the study from r²SCAN+rVV10's energies, in HSE06's gap of 1.4 eV, has (+1/0) at 0.48 eV; (0/−1) at 0.59 eV. That puts (+1/0) 0.87 eV and (0/−1) 0.76 eV below HSE06's conduction-band bottom.", "The defect's own relaxation in DD-RSH-CAM gained 0.03 eV at +1, 0.04 eV at 0, 0.01 eV at −1, 0.03 eV at −2 and 0.03 eV at −3.", "At a charge of 0 the defect can capture an electron from the conduction-band bottom, which frees 0.73 eV. Its luminescence isn't settled, since its levels aren't, so these numbers are only for information. The atoms then move, by 5.7 amu^½ Å in mass-weighted distance, and give 0.28 eV to phonons, so the emission peaks at 0.45 eV. Of that relaxation, 0.04 eV is the correction for the cell's size, mostly for the ions' polarisation beyond it. The motion and its forces are only those within the cell. By the forces that set off that motion, the phonons' mean energy is 17 meV, and so the Huang–Rhys factor is 17. That makes the band 0.16 eV wide at half its height in the cold, and 0.29 eV at 300 K. The two states' parabolas cross 0.18 eV up, which is the classical barrier to capture without light. Any error in DD-RSH-CAM's gap passes into these energies.", "At a charge of +3, −1, −2 and −3 at least one starting structure didn't settle, or moved atoms too far out for this cell, and is left out. Where Ir has a partly filled d or f shell, its levels are less sure, since its starting structures and spins come from semilocal functionals, and a hybrid too can misplace such a shell. No sure result came of the search for a distortion that traps a hole at a charge of −1, so a lower state at a charge of 0 may have been missed.", "These further numbers aren't settled. States at a charge of −2 and −3 aren't counted, since a rearrangement reached the far half of the cell before the hybrid's own relaxation. If they are counted, then by DD-RSH-CAM's own states, at +1, 0, −1, −2 and −3, (−1/−2) lies 0.33 eV below the conduction-band bottom, and (−2/−3) lies 0.28 eV below the conduction-band bottom."]}, "run_times": ["HSE06 single point, with a search for lower states, in our DFT code, 2 runs (48 atoms): 153 to 558 s each on 8 vCPUs (AMD EPYC, Intel Xeon).", "HSE06 relaxation, with a search for lower states, in our DFT code, 10 runs (48 atoms): 273 to 1,975 s each on 8 vCPUs (AMD EPYC, Intel Xeon).", "HSE06 band edges of the host in our DFT code, 2 runs (8 atoms): 10 to 13 s each on 16 vCPUs (AMD EPYC).", "HSE06 relaxation of the host's own cell in our DFT code (8 atoms): 38 s on 8 vCPUs (Intel Xeon).", "DD-RSH-CAM single point, with a search for lower states, in our DFT code, 2 runs (48 atoms): 177 to 207 s each on 8 vCPUs (AMD EPYC).", "DD-RSH-CAM relaxation, with a search for lower states, in our DFT code, 10 runs (48 atoms): 141 to 5,738 s each on 8 vCPUs (AMD EPYC, Intel Xeon).", "DD-RSH-CAM band edges of the host in our DFT code, 2 runs (8 atoms): 14 to 18 s each on 16 vCPUs (AMD EPYC).", "DD-RSH-CAM relaxation of the host's own cell in our DFT code (8 atoms): 96 s on 8 vCPUs (Intel Xeon)."]}